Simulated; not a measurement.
{"fragment": "CH3CH2CH2", "formula": "C3H7", "face": "tetragonal MoSi₂(112)", "about": "Part of a network of reactions for the thermal atomic layer deposition of MoSi2 on itself. The slab was cut from the crystal at rev-vdW-DF2's lattice (a = 3.215, c = 7.867 Å), and is 8.3 Å thick, with its lowest 57% of atoms held and Si outermost. In rev-vdW-DF2 it had the lowest surface energy of 19 endings of 9 low-index faces that aren't polar, each in its smallest cell, at chemical potentials midway between those of the film's equilibria with its two neighbouring solids. In rev-vdW-DF2's tests of this slab with Cl, CO and an adatom, a finer k-mesh than the energies' moved an energy of adsorption by up to 0.02 eV (1.8%), a wider cell (where the site was the same) by 0.03 eV (2.3%), and more held layers by 0.09 eV (7.4%), where the percentages are of those energies' mean size. Its outer atoms shift off their symmetric places, in patterns that lie within 0.02 eV a cell of one another. The film is taken to be this form of the crystal, though it may grow in another, or be amorphous.", "method": "Plane-wave PAW DFT. rev-vdW-DF2 made the structures and vibrations, from starts that learned potentials proposed, and r²SCAN+rVV10, optB88-vdW and RPBE are single points on those structures. optB88-vdW is close kin to rev-vdW-DF2, so their agreement shows little, and RPBE has no dispersion, so it binds large fragments too weakly. A star marks what is adsorbed. Each fragment is alone in its cell on a clean face, where a film that grows is crowded and rough. Energies are electronic, with no zero-point energy unless they say so. The slab is Mo24Si60, with its lowest 48 atoms held, in a cell of 1.24 nm² by 27.5 Å, with a dipole correction. Its k-mesh is 2×2 shifted for structures and 3×3 for energies, which are extrapolated from a Gaussian smearing of 0.2 eV. Each energy had a search for lower electronic states. rev-vdW-DF2's also tested for a magnet, and the other methods have spin only where it found one. Free molecules and solids were relaxed in rev-vdW-DF2 too, in cells and meshes of their own, and each method has one cutoff for them and the slab. Atoms count as bonded within 1.22 times the sum of their covalent radii plus 0.1 Å, and hollows of different stacking aren't told apart. Wavenumbers are with the slab held still, so by the reduced mass the stretch of a bond to one of its atoms is too low, by up to about half where that atom is much the lighter.", "search": "The learned potential PET-MAD relaxed 112 starts, which were made by docking it at random sites. It then tried 64 changes to the lowest. Another learned potential relaxed 144 more starts. DFT relaxed 5 of the proposed structures.", "known_errors": ["Against 9 binding energies of H, O and small molecules on Ru, Rh and Ir, derived from measurements, the mean absolute error was 0.33 eV (29% of the mean size) in rev-vdW-DF2, 0.49 (43%) in r²SCAN+rVV10, 0.33 (29%) in optB88-vdW and 0.29 (25%) in RPBE. In rev-vdW-DF2, all of them were too strong. RPBE's error is mostly that of NH₃ and two alkanes, which it binds too weakly or not at all. In rev-vdW-DF2, 7 differences between them of over 0.2 eV (0.61 on average) were 25% off, and 100% had the right sign. So rev-vdW-DF2 missed our pass mark (0.2 eV and 25%, with differences under 50% off and 85% right in sign). Trends between faces are barely tested. No measured case had a halogen, a precursor or a large ligand, or was on Mo or a compound.", "A random 75 early fragments were searched again, about three times as hard and from another seed. In rev-vdW-DF2 that found a state over 0.1 eV lower (3% of a mean formation energy) in 6 of them, by at most 0.8 eV. The larger ones among them had had about 50 to 65 starts on PET-MAD, where later ones have 112."], "first_starts_that_became_something_else_on_PET-MAD": {"CH3CHCH2* + H*": 1}, "formation_energy_eV": {"reaction": "3 CH4(g) → CH3CH2CH2* + 2.5 H2(g)", "rev-vdW-DF2": 0.79, "r²SCAN+rVV10": 0.9, "optB88-vdW": 0.73, "RPBE": 1.66, "range": "0.93 eV, 91% of their mean size (0.17 eV without RPBE)", "signs": "agree"}, "in_rev-vdW-DF2": {"bonded": "C to 1 Si", "bonds_to_the_slab_Å": {"C1–Si(s)": [1.92]}, "own_bonds_Å": {"C1–C4": 1.53, "C4–C7": 1.53}, "bader_charge_e": -0.62, "bader_charges_e": {"C1": -0.64, "C4": 0.06, "C7": 0.02}, "work_function_eV": {"clean": 4.58, "with_it": 4.38}, "largest_move_of_a_slab_atom_Å": 0.17, "poses_and_their_eV_above_it_on_the_structures_mesh": [["C to 1 Si", 0.0], ["C to 1 Si", 0.02]], "structure_Å": "C1 0.00 0.00 2.08; H2 -0.37 -0.97 2.46; H3 -0.81 0.74 2.23; C4 1.27 0.44 2.82; H5 1.64 1.38 2.38; H6 1.00 0.67 3.87; C7 2.37 -0.62 2.80; H8 2.69 -0.83 1.77; H9 2.03 -1.56 3.24; H10 3.26 -0.28 3.36; Si(s) 0.15 -0.15 0.17"}, "run_times": ["a search for a fragment's poses with the learned potential PET-MAD (94 atoms): 550 s on 16 vCPUs (Intel Xeon).", "relaxations with a learned potential, and not DFT (94 atoms): 14 s on one shared H100.", "rev-vdW-DF2 relaxation of a slab, 6 runs (84 to 94 atoms): 23 to 297 s each on 16 vCPUs (AMD EPYC, Intel Xeon).", "rev-vdW-DF2 single point on a slab, with a search for lower electronic states, 3 runs (84 to 94 atoms): 18 to 389 s each on 16 vCPUs (AMD EPYC).", "r²SCAN+rVV10 single point on a slab, with a search for lower electronic states, 2 runs (84 to 94 atoms): 123 to 179 s each on 16 vCPUs (AMD EPYC).", "optB88-vdW single point on a slab, with a search for lower electronic states, 2 runs (84 to 94 atoms): 34 to 86 s each on 16 vCPUs (AMD EPYC).", "RPBE single point on a slab, with a search for lower electronic states, 2 runs (84 to 94 atoms): 23 to 56 s each on 16 vCPUs (AMD EPYC).", "rev-vdW-DF2 force constants of an adsorbate by finite differences in the DFT code, 2 runs (94 atoms): 651 to 829 s each on 16 vCPUs (AMD EPYC)."]}